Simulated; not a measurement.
{"formula": "NaFeN", "space_group": "P2_1/c", "property": "Bader charges", "method": {"name": "r²SCAN, with Bader's analysis of the density", "program": "our DFT code", "known_error": "In our tests on over 100 crystals, our DFT code's and VASP's mean charges of an element differed by 0.01 e in the median, and by about 0.3 e at most, in perchlorates, where our DFT code's match a calculation with all the electrons."}, "notes": ["A Bader charge is not an oxidation state: in a salt it's usually smaller, and in an alloy it also counts how the atoms share the space.", "Our own script averages the atoms' charges, and gives any maximum of the density on a bond between two like atoms of a non-metal or metalloid to those atoms.", "The remaining notes are on the crystal's structure and ground state.", "r²SCAN can choose the wrong magnetic order, or give one to a crystal that really has none."], "caution": "The crystal's structure or ground state is in some doubt; see the notes after the results.", "structure": {"cell": {"a": 6.025, "b": 5.274, "c": 6.456, "beta": 124.51}, "sites": [["Na", "4e", 0.1451, 0.0801, 0.2724], ["Fe", "4e", 0.4232, 0.6108, 0.3063], ["N", "4e", 0.3387, 0.6779, 0.5388]], "relaxed_in": "r²SCAN", "starting_structure": "a calculated one from the Alexandria database"}, "values": {"mean_charges_e": {"Na": 0.82, "Fe": 0.79, "N": -1.61}, "mean_basin_volumes_Å3": {"Na": 9.2, "Fe": 16.1, "N": 17.0}}, "ground_state": {"method": "r²SCAN", "program": "our DFT code", "energy_above_hull_meV_per_atom": 0, "magnetic_order": "antiferromagnetic"}, "notes_on_the_results": {"notes": ["The remaining notes are on the crystal's structure and ground state.", "The crystal's relaxation moved far from the starting structure.", "Without a U, the gap in r²SCAN of a compound with moments on an open d shell can be several times too narrow."]}, "run_times": {"this_property": ["Our DFT code, r²SCAN single point with Bader charges (12 atoms, 252 k-points, spin-polarised): 51 s on 16 vCPUs (Intel Xeon)."]}}